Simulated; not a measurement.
{"formula": "Hf2TeSe3", "space_group": "P-3m1", "property": "band gap under pressure", "method": {"name": "r²SCAN+rVV10, from cells of slightly less and more volume with the shape and atoms relaxed, at 0 K", "program": "dft", "known_error": "In our tests of r²SCAN on nine mostly stiff crystals without moments, the gap's dE/d ln V was on average 1.0 eV from the measured one and its dE/dP 7 meV per GPa, though a soft crystal's error per GPa can be many times that."}, "notes": ["Its molecules, chains or layers are only weakly bound to one another, so the modulus, and any slope per GPa, is rough.", "The remaining notes are on the crystal's structure and ground state.", "With spin–orbit coupling a gap in r²SCAN+rVV10 is usually too narrow, so it needn't be nearer the real one than the gap without."], "caution": "Some of these results are doubtful; see the notes after them.", "values": {"gap_slope_with_pressure_meV_per_GPa": -79.5, "gap_slope_with_log_volume_eV": 2.06, "least_direct_gap_slope_with_log_volume_eV": 1.2, "hydrostatic_bulk_modulus_GPa": 25.9}, "structure": {"cell": {"a": 7.606, "c": 6.437}, "sites": [["Hf", "1a", 0, 0, 0], ["Hf", "3e", 0.5, 0, 0], ["Te", "2d", "1/3", "2/3", 0.2861], ["Se", "6i", 0.1668, 0.8332, 0.7625]], "relaxed_in": "r²SCAN+rVV10", "starting_structure": "a calculated one from the Alexandria database"}, "ground_state": {"method": "r²SCAN+rVV10", "program": "dft", "energy_above_hull_meV_per_atom": 11, "band_gap_eV": 0.22, "band_gap_with_spin_orbit_eV": 0.0, "magnetic_order": "none"}, "notes_on_the_results": {"notes": ["With 1% less and more volume (steps of 0.01 in ln V), and the shape and atoms relaxed, the pressure changes by +0.27 and −0.25 GPa, which is a bulk modulus of 25.9 GPa. Each 1% of volume changes a by 0.15% and c by 0.71%.", "The r²SCAN+rVV10 gap changes by −20 meV when squeezed and by +21 meV when stretched, so dE/d ln V is 2.06 eV and dE/dP is −79.5 meV per GPa.", "The least direct gap changes by −12 meV when squeezed and by +12 meV when stretched, so its dE/d ln V is 1.20 eV and its dE/dP is −46.3 meV per GPa.", "Spin–orbit coupling closes the gap in r²SCAN+rVV10, so these values, which leave it out, may be far off.", "The remaining notes are on the crystal's structure and ground state.", "In r²SCAN+rVV10, a gap as narrow as this crystal's is often half the real one, or less."]}, "run_times": {"this_property": ["r²SCAN+rVV10 relaxation in a fixed cell, 5 runs (12 atoms, 150 k-points): from 7 s (1 step) to 19 s (4 steps) on 16 vCPUs, summing to 61 s.", "r²SCAN+rVV10 single point with band energies, 2 runs (12 atoms, 80 k-points, bands at 68 k-points): 11 to 19 s each on 16 vCPUs (Intel Xeon).", "Together these used 24 vCPU-minutes."]}}